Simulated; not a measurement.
{"formula": "MoO2", "space_group": "P2_1/c", "property": "relaxed structure and ground state", "method": {"name": "r²SCAN", "program": "VASP 6.6.1", "in_general": "The crystal is relaxed with density functional theory in VASP, a plane-wave PAW code, using r²SCAN, a meta-GGA functional, with spin. DFT starts from a learned potential's guess (PET-MAD or PET-OMat) where that lies near the starting structure, and from the starting structure too where the guess goes far. A few collinear magnetic orders are tried wherever a moment survives, and the relaxation keeps the starting symmetry unless such an order lowers it. All this is at 0 K, for perfectly ordered crystals, without zero-point energy, spin–orbit coupling, a Hubbard U or long-range dispersion forces. VASP gives the energies, forces and stresses, and our own optimiser moves the atoms and the cell, with the stress corrected for the finite cutoff."}, "structure": {"cell": {"a": 5.537, "b": 4.873, "c": 5.637, "beta": 120.21}, "sites": [["Mo", "4e", 0.2298, 0.0078, 0.2134], ["O", "4e", 0.1124, 0.7179, 0.3775], ["O", "4e", 0.3901, 0.197, 0.5921]], "relaxed_in": "r²SCAN", "starting_structure": "a calculated one from the Materials Project", "before_relaxation": {"space_group": "P2_1/c", "cell": {"a": 5.541, "b": 4.869, "c": 5.641, "beta": 120.18}, "sites": [["Mo", "4e", 0.2299, 0.0078, 0.2132], ["O", "4e", 0.1118, 0.719, 0.3777], ["O", "4e", 0.3906, 0.1979, 0.5917]]}}, "values": {"volume_Å3_per_atom": 10.95, "density_g_per_cm3": 6.47, "formation_energy_eV_per_atom": -2.125, "cohesive_energy_eV_per_atom": 5.87, "band_gap_eV": 0.0, "magnetic_order": "none"}, "notes_on_the_results": {"notes": ["Relaxed MoO₂: space group P2_1/c, 12 atoms in the primitive cell, 10.95 Å³ per atom, 6.47 g/cm³", "Neighbours: Mo has 6 O at 1.97 to 2.08 Å and 1 Mo at 2.47 Å [MoO₆ octahedron, angles 83 to 103°]. O1 has 3 Mo (1 at 1.97, 1 at 1.98 and 1 at 1.99 Å). O2 has 3 Mo (1 at 1.98, 1 at 2.07 and 1 at 2.08 Å).", "Formation energy: −2.125 eV per atom, from bcc Mo (space group Im-3m) and O₂ molecules.", "Cohesive energy: 5.87 eV per atom, from free atoms. The elements' own are Mo 5.61, O 2.81.", "Magnetism: no moments. No lower state came from starting with parallel or opposed spins.", "Band gap (r²SCAN): none, so it is a metal. Its electrons could fill whole bands, but these overlap the next by at least 0.91 eV. The density of states at the Fermi level, averaged over about 0.1 eV, is 0.16 per eV per atom."]}, "run_times": {"this_calculation": ["VASP, r²SCAN single point, 6 runs (12 atoms, light settings): from 95 s (96 k-points) to 8.0 min (96 k-points, spin-polarised) on 4 vCPUs (AMD EPYC), summing to 24 min.", "VASP, r²SCAN single point, 4 runs: from 75 s (12 atoms, 96 k-points, spin-polarised, light settings) to 7.5 min (24 atoms, 48 k-points, spin-polarised, light settings) on 16 vCPUs, summing to 17 min.", "The learned potential PET-OMat, finite-difference Hessian to precondition DFT's relaxation, 2 runs (12 atoms): 8 to 13 s each on 4 vCPUs (AMD EPYC).", "VASP, r²SCAN relaxation, 2 runs (12 atoms): 3.4 min (144 k-points, 3 steps) and 5.1 min (336 k-points, 2 steps) on 16 vCPUs (AMD EPYC).", "VASP, r²SCAN single point with band energies (12 atoms, 320 k-points, bands at 281 k-points): 5.1 min on 16 vCPUs (Intel Xeon).", "Together these used 9.9 vCPU-hours."]}}